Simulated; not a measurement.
{"formula": "Ba2PmAg5S6", "space_group": "C2/m", "property": "refractive index and optical absorption", "method": {"name": "r²SCAN by independent particles, moved to HSE06's gap, without excitons, local fields, phonons or spin–orbit coupling", "program": "our DFT code", "known_error": "We have no test with 4f electrons held in the core, and in our tests on 54 other crystals with direct gaps over 1.2 eV, it missed the refractive index measured below the gap by 3% on average."}, "notes": ["The 4f electrons of Pm are held in the core, so every transition from or to them is missing, and the real crystal can absorb light below these onsets.", "The onsets share the error of HSE06's gap. In our tests on 80 compounds of Cu or Ag, HSE06 missed the measured gap by 0.35 eV on average, and was usually too narrow.", "Coordinates of k are in the reciprocal axes of the conventional cell.", "The remaining notes are on the crystal's structure and ground state.", "Pm is calculated as trivalent, with its 4f electrons held in the core, so their moment and levels are left out. Its PAW file is pslibrary's, regenerated with an added f projector that was set by agreement with VASP.", "r²SCAN puts Cu's and Ag's filled d levels too high, so such a compound's gap is typically 0.6 to 1.1 eV too narrow, and can close."], "values": {"refractive_index_at_long_wavelengths": 2.51, "electronic_permittivity": 6.28, "refractive_index_at_589_nm": 2.7, "refractive_index_at_589_nm_by_polarisation": {"along b": 2.65, "at 29° from a": 2.7, "at 34° from c": 2.75}, "birefringence_at_long_wavelengths": 0.084, "birefringence_at_589_nm": 0.09, "abbe_number": null, "onset_of_direct_absorption_at_1_per_μm_eV": 2.45, "onset_above_band_gap_eV": 0.32, "onset_of_direct_absorption_at_10_per_μm_eV": 3.25, "direct_absorption_at_589_nm_per_μm": 0, "efficiency_of_an_ideal_solar_cell_0.5_μm_thick_by_direct_absorption_percent": 11.1}, "structure": {"cell": {"a": 14.005, "b": 4.222, "c": 11.225, "beta": 94.84}, "sites": [["Ag", "2a", 0, 0, 0], ["Ag", "4i", 0.0189, 0, 0.2539], ["Ag", "4i", 0.3555, 0, 0.0381], ["Ba", "4i", 0.252, 0, 0.7063], ["Pm", "2d", 0, 0.5, 0.5], ["S", "4i", 0.1293, 0, 0.4506], ["S", "4i", 0.158, 0, 0.1006], ["S", "4i", 0.4131, 0, 0.2616]], "relaxed_in": "r²SCAN", "starting_structure": "a guess, made by putting other elements into another crystal's structure, and relaxing or resizing it with learned potentials"}, "ground_state": {"method": "r²SCAN", "program": "our DFT code", "energy_above_hull_meV_per_atom": 0, "magnetic_order_without_4f_moments": "none"}, "notes_on_the_results": {"notes": ["Every transition is moved up by 0.57 eV, which makes the least direct gap 2.32 eV, as in HSE06. The band gap in HSE06 is 2.13 eV, and without phonons nothing is absorbed between the two.", "The transition across r²SCAN's least direct gap, at the zone-boundary point k = (1, 0, −0.5), is weak: its Kane energy 2|p|²/m is 0.53 eV, as a mean over polarisations. The first transition at that point whose mean Kane energy is 1 eV or more lies 1.25 eV higher.", "Some polarisation reaches 1 per μm at 2.33 eV, and at 2.82 eV all of them do, a spread of 0.49 eV. The first polarisation lies at 33° from a and the last at 27° from a, 61° apart. In between, the strongest absorption falls back to 1.9 per μm, at 2.54 eV.", "Up to 9 eV, the mean ε₂, smoothed by 0.1 eV, has a peak of 8.7 at 4.9 eV.", "The mean index rises by 0.1850 from 656 to 486 nm, for an Abbe number of 9.2, which doesn't count, since the crystal absorbs at or near those wavelengths.", "Sunlight (AM1.5G) offers 12.0 mA/cm² above the band gap of 2.13 eV, of which a film 500 nm thick on a mirror, with no reflection at its front, absorbs 6.7 by direct transitions. With only the radiative loss of a perfect absorber with that gap, a film's efficiency would be 11.1%."]}, "run_times": {"this_property": ["Our DFT code, HSE06 single point with band energies (14 atoms, 36 k-points, bands at 3 k-points): 3.0 min on 16 vCPUs (Intel Xeon).", "Our DFT code, r²SCAN single point with independent-particle optics (14 atoms, 60 k-points, 158 bands, k·p interpolation between the k-points): 2.3 min on 4 vCPUs (Intel Xeon).", "Our DFT code, r²SCAN single point with independent-particle optics (14 atoms, 60 k-points, 1 k-point for the optics, 40 empty bands): 50 s on 4 vCPUs (Intel Xeon).", "Together these used 61 vCPU-minutes."]}}